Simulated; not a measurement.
{"formula": "Ta3NiRu2", "space_group": "Cmmm", "property": "Mössbauer parameters", "of": {"nucleus": "99Ru"}, "method": {"name": "r²SCAN", "program": "dft", "known_error": "In our tests its isomer shifts missed 11 measured ones by 0.06 mm/s on average, of a range of 1.9."}, "notes": ["The parameters are for atoms at rest. Velocities are for the γ ray of 89.4 keV. The coupling is eQVzz, for the excited level's tabulated quadrupole moment Q of +231 mb (Stone, IAEA, INDC(NDS)-0833, 2021). A site's number counts its element's sites in the structure's order.", "The isomer shift is against Ru metal, from the density at the nucleus by a straight line that is fitted to the measured shifts of 11 sites. Four of those are complex ions, which we calculated in salts of our own choice. We haven't compared this nucleus's calculated couplings with measured ones.", "Spin–orbit coupling is left out, which can move the gradients at and beside Ta. In our tests it moved some heavy elements' by next to nothing, and Bi's in Bi₂Se₃ by over half.", "Where the asymmetry is near 1, the signs and Vzz's axis say little."], "structure": {"cell": {"a": 4.325, "b": 13.262, "c": 6.374}, "sites": [["Ta", "4k", 0, 0, 0.2568], ["Ta", "8n", 0, 0.3245, 0.2345], ["Ni", "4i", 0, 0.1403, 0], ["Ru", "2b", 0.5, 0, 0], ["Ru", "2c", 0.5, 0, 0.5], ["Ru", "4j", 0, 0.1671, 0.5]], "relaxed_in": "r²SCAN", "starting_structure": "a calculated one from the Alexandria database"}, "values": {"sites": {"Ru1": {"isomer_shift_mm_per_s": 0.09, "quadrupole_coupling_mm_per_s": 0.65, "Vzz_1e21_V_per_m2": 8.36, "asymmetry": 0.34, "Vzz_axis": "along c"}, "Ru2": {"isomer_shift_mm_per_s": -0.09, "quadrupole_coupling_mm_per_s": -0.33, "Vzz_1e21_V_per_m2": -4.26, "asymmetry": 0.92, "Vzz_axis": "along b"}, "Ru3": {"isomer_shift_mm_per_s": 0.07, "quadrupole_coupling_mm_per_s": -0.16, "Vzz_1e21_V_per_m2": -2.07, "asymmetry": 0.5, "Vzz_axis": "along c"}}, "mean_isomer_shift_mm_per_s": 0.03}, "ground_state": {"method": "r²SCAN", "program": "dft", "energy_above_hull_meV_per_atom": 88, "magnetic_order": "none"}, "notes_on_the_results": {"notes": ["By Löwdin's projections, Ru1's d orbitals hold 7.32 electrons, and dxy + dx²−y² − (dxz + dyz)/2 − dz² is −0.01, with z along the axis of Vzz; Ru2's d orbitals hold 7.36 electrons, and dxy + dx²−y² − (dxz + dyz)/2 − dz² is −0.05, with z along the axis of Vzz; Ru3's d orbitals hold 7.33 electrons, and dxy + dx²−y² − (dxz + dyz)/2 − dz² is 0.00, with z along the axis of Vzz. These counts move charge from anions to cations, so they compare only between sites with like neighbours, and to about 0.03 electron. A positive imbalance makes Vzz more positive, but uneven p orbitals, which aren't counted, often outweigh it."]}, "run_times": {"this_property": ["r²SCAN single point with electric field gradients (12 atoms, 1,050 k-points): 15 s on 16 vCPUs (AMD EPYC).", "r²SCAN single point with electric field gradients (12 atoms, 480 k-points): 85 s on 4 vCPUs (Intel Xeon).", "r²SCAN single point (12 atoms, 480 k-points): 37 s on 4 vCPUs (AMD EPYC).", "Together these used 12 vCPU-minutes."]}}